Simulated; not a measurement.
{"material": "amorphous SiO₂/largely crystalline HfO₂ with an oxide layer of 50% Ca and 50% Po", "family": "dipole layers between amorphous silica and largely crystalline hafnia", "design": {"dopant": "Ca", "codopant": "Po", "share": 50}, "added_cations_1e14_per_cm2": {"Ca": 3.63, "Po": 3.63}, "method": "Learned potentials made this structure. NEP89 quenched the two films, and PET-MAD relaxed them, and then, with every mass set to 25 u, melted the middle of the stack at 5000 K, held it at 3200 K for 4.5 ps, cooled it to 1400 K in 9 ps and then to 100 K, and relaxed it. r²SCAN at 500 eV (PAW, Γ point, dipole correction) then relaxed it for up to 12 steps, towards 0.12 eV/Å. Atoms tagged 0 stayed where the potentials put them, and those tagged 2 moved as one body. The undoped stacks' and crystalline oxides' values were calculated beforehand in the DFT code, with the same PAW files. A threshold shift is the vacuum step of a blank, which is the same stack with a layer of HfO₂, less this stack's.", "check_against_measurements": "This method missed its check: for six elements, differences between mean shifts were 0.32 V off, where 0.25 was allowed and predicting no change gives 0.44. That supports a large change's direction, and not its size. The other quantities are unchecked. No measured shift was compared for Ca. No measured shift was compared for Po.", "limits": "There is no silicon channel, gate metal or fixed charge, and the layer was put at the interface by hand. The potentials have no explicit long-range electrostatics. PET-MAD's energies favour large dipoles more than r²SCAN's do, so it probably exaggerates differences between layers. The slab's free faces can set its gap. The melt's height is fixed by an assumed volume for each oxide, which the added thickness mostly repeats.", "note": "This is one small glass. Its step scatters from glass to glass by 0.6 to 1.2 V, depending on the layer, so only the mean of many is a prediction. A state's shares are as the DFT code divides it among the atoms, and another division would give other shares.", "zero_of_the_shifts": "The blank only adds HfO₂ to HfO₂, which should shift nothing, yet its vacuum step lies 0.26 ± 0.05 V from that of the stack with no layer, for an unknown cause. So the zero of these shifts is unsure by about that much, and those from the blank were mostly more negative than the measured ones.", "threshold_shift_of_all_cells_V": {"mean": -0.968, "standard_error": 0.074, "cells": 127, "mean_from_the_stack_with_no_layer": -0.707}, "r2SCAN": {"vacuum_step_hafnia_less_silica_eV": -0.838, "slab_gap_eV": 3.268, "highest_filled_state_shares": {"Si": 0.0, "O": 0.95, "Hf": 0.04, "Ca": 0.01, "Po": 0.0}, "lowest_empty_state_shares": {"Si": 0.0, "O": 0.48, "Hf": 0.05, "Ca": 0.02, "Po": 0.44}, "threshold_shift_V": -0.41, "largest_force_left_eV_per_angstrom": 0.188, "dopants": {"Ca": {"effective_coordination_number": 4.25, "oxygen_bond_angstrom": 2.316, "share_of_its_oxygens_on_Si": 0.54, "share_of_its_oxygens_on_Hf": 0.54}, "Po": {"effective_coordination_number": 5.04, "oxygen_bond_angstrom": 2.198, "share_of_its_oxygens_on_Si": 0.5, "share_of_its_oxygens_on_Hf": 0.45}}, "Si_O_Si_bridges": 41, "oxygens_on_one_Si": 14, "O_O_bonds": 0}, "structure_from_the_learned_potentials": {"cell_angstrom": [10.5, 10.5, 29.0], "elements": "Si O O O O O O Si O Si O O Si O Si Si O O O O O O O Si O Si Si Si O Si O O Si O Si O O O Si Si O O O O O O Si Si O O O O O O Si Si O O O O O Si Si O O O O Si O Si O Si Hf O O Hf O O Hf Hf Hf O O Hf O O Hf O O O O O O Hf Hf O O Hf O O O O O O O O Hf O O Hf O O Hf Hf O O Hf O O O O O O Hf O Hf O O O Hf O O O Hf Hf Hf Hf O O O O O Hf Hf Ca O O O Ca Po O O O Po O Ca O O Po O Ca O Po O", "tags": "11101010101011101001100101010110001111101001011000011100110100110100000121111222111222112121221211121112111222122122121122212111121221212121222211111111111111111111", "positions_angstrom": [[8.444, 4.623, 12.0], [4.488, 6.869, 10.396], [7.707, 3.723, 13.162], [4.388, 4.452, 6.091], [4.106, 5.704, 12.705], [7.135, 4.186, 6.024], [9.686, 0.432, 10.641], [8.097, 5.47, 6.399], [4.548, 0.407, 11.479], [2.338, 1.19, 5.835], [6.024, 9.018, 10.267], [5.652, 2.505, 7.468], [5.729, 7.551, 9.62], [7.085, 6.694, 9.789], [0.748, 3.489, 12.808], [0.326, 8.301, 8.46], [8.691, 8.818, 14.062], [5.387, 7.601, 8.069], [7.51, 8.94, 7.002], [6.245, 2.461, 15.123], [8.586, 3.615, 15.721], [2.685, 3.723, 7.803], [7.8, 0.941, 7.592], [0.669, 1.127, 10.893], [9.202, 10.196, 5.447], [5.594, 9.671, 11.733], [0.176, 9.542, 5.778], [3.721, 4.046, 12.607], [9.549, 5.746, 5.698], [4.686, 1.788, 10.603], [9.744, 2.085, 17.897], [5.148, 8.707, 5.807], [6.307, 1.23, 8.24], [0.181, 9.492, 7.392], [1.538, 8.796, 11.092], [8.317, 6.234, 12.339], [9.433, 8.317, 9.32], [4.58, 3.143, 11.522], [7.363, 5.22, 9.161], [5.132, 10.328, 6.063], [10.023, 4.252, 12.059], [1.743, 5.409, 5.863], [5.978, 4.854, 8.305], [1.746, 10.409, 11.126], [0.517, 6.892, 7.67], [3.563, 1.916, 9.453], [7.226, 3.72, 14.775], [0.481, 6.482, 6.096], [0.49, 7.967, 5.31], [2.345, 2.781, 5.378], [3.814, 0.568, 5.518], [4.573, 0.293, 14.917], [1.55, 8.411, 9.514], [0.768, 3.491, 14.422], [2.765, 4.144, 6.233], [6.256, 7.944, 6.738], [7.848, 4.364, 10.47], [4.949, 8.351, 12.541], [8.501, 5.274, 7.975], [6.136, 1.558, 9.816], [6.557, 0.323, 5.4], [7.849, 10.387, 6.331], [4.018, 7.141, 11.916], [2.524, 0.934, 16.321], [1.267, 0.123, 5.206], [1.045, 2.135, 9.644], [5.297, 0.058, 7.689], [2.272, 2.344, 8.548], [1.971, 1.234, 7.419], [5.749, 4.013, 6.914], [7.004, 6.656, 6.119], [9.363, 9.335, 15.564], [9.96, 2.219, 23.359], [1.89, 7.471, 20.085], [9.746, 5.809, 17.882], [0.432, 5.706, 19.684], [9.823, 0.506, 19.919], [3.563, 3.968, 23.786], [2.12, 7.466, 22.264], [4.711, 5.716, 23.352], [3.128, 3.956, 18.455], [4.416, 2.232, 17.733], [4.592, 0.517, 19.72], [9.959, 5.718, 23.368], [5.96, 5.717, 21.767], [6.002, 0.466, 23.733], [0.437, 2.21, 19.699], [1.858, 4.053, 20.162], [8.811, 7.469, 23.794], [0.077, 6.472, 14.449], [8.814, 0.475, 23.794], [1.87, 0.389, 20.089], [8.812, 3.967, 23.789], [4.709, 9.214, 23.358], [0.507, 9.224, 19.658], [0.71, 9.211, 21.782], [7.112, 5.925, 18.076], [4.159, 2.054, 15.602], [4.288, 9.165, 17.964], [0.754, 3.97, 23.732], [7.123, 7.48, 20.111], [4.598, 7.47, 19.869], [8.542, 0.145, 16.11], [3.238, 9.215, 21.97], [6.532, 5.148, 15.046], [1.845, 9.189, 18.086], [3.161, 7.473, 18.438], [8.49, 2.219, 21.97], [0.754, 0.468, 23.732], [7.376, 7.468, 22.261], [4.624, 3.913, 19.791], [3.562, 7.466, 23.785], [9.961, 9.218, 23.369], [5.798, 5.729, 19.597], [8.489, 9.22, 21.983], [3.234, 5.717, 21.969], [8.396, 0.392, 18.397], [0.717, 2.217, 21.777], [7.117, 2.045, 18.089], [7.111, 0.451, 20.11], [0.708, 5.721, 21.78], [3.241, 2.215, 21.976], [6.003, 3.973, 23.733], [5.786, 2.206, 19.592], [3.563, 0.464, 23.789], [5.713, 9.224, 19.6], [1.829, 5.69, 18.202], [2.894, 4.048, 16.366], [4.366, 5.76, 18.006], [7.377, 0.469, 22.266], [9.645, 9.266, 18.191], [8.488, 5.719, 21.979], [6.002, 7.463, 23.728], [8.439, 7.521, 18.393], [7.374, 3.97, 22.26], [3.049, 0.461, 18.332], [4.709, 2.216, 23.365], [2.579, 6.936, 15.971], [5.963, 2.223, 21.782], [9.841, 3.954, 19.731], [0.753, 7.469, 23.742], [5.963, 9.212, 21.775], [2.125, 3.966, 22.26], [2.126, 0.465, 22.261], [0.242, 1.619, 15.828], [0.636, 1.93, 12.295], [8.889, 7.926, 16.313], [6.917, 10.185, 12.44], [2.559, 9.358, 15.467], [8.41, 3.91, 17.98], [1.915, 2.271, 18.386], [2.153, 4.067, 12.188], [7.086, 3.969, 20.046], [8.562, 6.722, 14.439], [9.842, 7.434, 19.897], [6.756, 0.287, 14.614], [2.56, 7.851, 11.912], [3.953, 3.466, 14.078], [8.86, 9.106, 11.139], [0.139, 8.469, 11.87], [4.472, 5.536, 15.578], [0.373, 9.798, 15.343], [1.149, 5.391, 16.02], [7.11, 9.212, 18.166]]}, "structure_after_r2SCAN": {"cell_angstrom": [10.5, 10.5, 29.0], "elements": "Si O O O O O O Si O Si O O Si O Si Si O O O O O O O Si O Si Si Si O Si O O Si O Si O O O Si Si O O O O O O Si Si O O O O O O Si Si O O O O O Si Si O O O O Si O Si O Si Hf O O Hf O O Hf Hf Hf O O Hf O O Hf O O O O O O Hf Hf O O Hf O O O O O O O O Hf O O Hf O O Hf Hf O O Hf O O O O O O Hf O Hf O O O Hf O O O Hf Hf Hf Hf O O O O O Hf Hf Ca O O O Ca Po O O O Po O Ca O O Po O Ca O Po O", "tags": "11101010101011101001100101010110001111101001011000011100110100110100000121111222111222112121221211121112111222122122121122212111121221212121222211111111111111111111", "positions_angstrom": [[8.635, 4.706, 11.804], [4.526, 6.96, 10.387], [7.89, 3.762, 12.925], [4.388, 4.452, 6.091], [4.144, 5.839, 12.652], [7.135, 4.186, 6.024], [9.719, 0.497, 10.786], [8.097, 5.47, 6.399], [4.588, 0.548, 11.495], [2.338, 1.19, 5.835], [6.023, 9.109, 10.218], [5.652, 2.505, 7.468], [5.763, 7.628, 9.605], [7.094, 6.736, 9.777], [0.916, 3.624, 12.607], [0.326, 8.301, 8.46], [8.96, 9.131, 13.666], [5.387, 7.601, 8.069], [7.51, 8.94, 7.002], [6.548, 3.012, 15.053], [8.72, 4.721, 15.257], [2.685, 3.723, 7.803], [7.8, 0.941, 7.592], [0.712, 1.174, 10.893], [9.202, 10.196, 5.447], [5.658, 9.813, 11.678], [0.176, 9.542, 5.778], [3.835, 4.192, 12.355], [9.549, 5.746, 5.698], [4.732, 1.88, 10.539], [10.11, 2.449, 17.476], [5.148, 8.707, 5.807], [6.307, 1.23, 8.24], [0.181, 9.492, 7.392], [1.598, 8.846, 11.019], [8.571, 6.29, 12.213], [9.473, 8.369, 9.346], [4.728, 3.353, 11.259], [7.356, 5.265, 9.128], [5.132, 10.328, 6.063], [10.195, 4.295, 11.777], [1.743, 5.409, 5.863], [5.978, 4.854, 8.305], [1.797, 10.459, 11.038], [0.517, 6.892, 7.67], [3.568, 1.906, 9.435], [7.371, 4.242, 14.417], [0.481, 6.482, 6.096], [0.49, 7.967, 5.31], [2.345, 2.781, 5.378], [3.814, 0.568, 5.518], [5.093, 0.65, 14.638], [1.611, 8.418, 9.455], [0.943, 3.773, 14.208], [2.765, 4.144, 6.233], [6.256, 7.944, 6.738], [7.906, 4.399, 10.376], [5.047, 8.49, 12.53], [8.501, 5.274, 7.975], [6.178, 1.579, 9.801], [6.557, 0.323, 5.4], [7.849, 10.387, 6.331], [4.097, 7.291, 11.895], [2.923, 1.191, 15.965], [1.267, 0.123, 5.206], [1.04, 2.175, 9.627], [5.297, 0.058, 7.689], [2.272, 2.344, 8.548], [1.971, 1.234, 7.419], [5.749, 4.013, 6.914], [7.004, 6.656, 6.119], [9.714, 9.662, 15.075], [10.335, 2.604, 22.938], [2.247, 7.843, 19.68], [10.208, 6.189, 17.409], [0.834, 6.104, 19.284], [10.175, 0.901, 19.526], [3.937, 4.352, 23.364], [2.494, 7.851, 21.842], [5.085, 6.101, 22.93], [3.503, 4.307, 18.063], [4.77, 2.549, 17.46], [4.954, 0.862, 19.38], [10.333, 6.103, 22.946], [6.335, 6.102, 21.346], [6.377, 0.85, 23.312], [0.799, 2.59, 19.274], [2.216, 4.412, 19.738], [9.185, 7.854, 23.373], [0.285, 6.705, 14.202], [9.188, 0.86, 23.372], [2.217, 0.786, 19.679], [9.186, 4.352, 23.368], [5.084, 9.598, 22.936], [0.865, 9.612, 19.263], [1.084, 9.596, 21.361], [7.543, 6.271, 17.664], [4.518, 2.354, 15.337], [4.671, 9.541, 17.58], [1.128, 4.354, 23.311], [7.485, 7.869, 19.674], [4.957, 7.847, 19.478], [8.971, 0.519, 15.663], [3.612, 9.6, 21.548], [6.583, 5.634, 14.287], [2.215, 9.545, 17.715], [3.525, 7.858, 18.054], [8.864, 2.604, 21.549], [1.128, 0.853, 23.311], [7.75, 7.853, 21.839], [5.027, 4.318, 19.385], [3.937, 7.851, 23.363], [10.336, 9.602, 22.948], [6.154, 6.135, 19.182], [8.863, 9.605, 21.562], [3.609, 6.101, 21.547], [8.78, 0.808, 17.976], [1.091, 2.602, 21.355], [7.493, 2.467, 17.708], [7.481, 0.831, 19.68], [1.083, 6.106, 21.359], [3.616, 2.6, 21.554], [6.378, 4.358, 23.311], [6.134, 2.551, 19.185], [3.937, 0.849, 23.367], [6.095, 9.602, 19.195], [2.24, 6.064, 17.824], [3.292, 4.377, 16.017], [4.768, 6.161, 17.587], [7.751, 0.854, 21.844], [10.024, 9.669, 17.794], [8.862, 6.104, 21.558], [6.377, 7.848, 23.307], [8.814, 7.96, 17.981], [7.748, 4.354, 21.839], [3.426, 0.795, 17.986], [5.084, 2.601, 22.943], [2.839, 7.332, 15.594], [6.338, 2.608, 21.36], [10.193, 4.367, 19.321], [1.127, 7.853, 23.32], [6.338, 9.597, 21.354], [2.499, 4.351, 21.838], [2.5, 0.85, 21.84], [0.746, 1.836, 15.529], [0.82, 2.012, 12.283], [9.251, 8.306, 15.933], [7.03, 10.348, 12.25], [2.974, 9.674, 14.998], [8.748, 4.352, 17.716], [2.257, 2.634, 17.944], [2.284, 4.186, 11.903], [7.505, 4.381, 19.578], [8.775, 6.889, 14.273], [10.202, 7.807, 19.475], [7.221, 0.895, 14.192], [2.666, 8.019, 11.906], [4.1, 3.475, 13.737], [8.946, 9.134, 11.208], [0.242, 8.466, 11.795], [4.681, 5.954, 15.236], [0.752, 10.057, 14.88], [1.406, 5.78, 15.709], [7.486, 9.599, 17.743]]}, "run_times": ["melt and quench of 2 cells with the learned potential PET-MAD, 64 runs (164 atoms): 1,978 to 8,835 s each on 4 vCPUs (AMD EPYC, Intel Xeon).", "r²SCAN relaxation, 127 runs (164 atoms): 495 to 2,556 s each on 16 vCPUs (AMD EPYC, Intel Xeon).", "HSE06 single point, 4 runs (164 atoms): 1,406 to 2,789 s each on 16 vCPUs (Intel Xeon)."]}